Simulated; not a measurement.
{"formula": "LiGaCr4Se8", "space_group": "F-43m", "property": "Bader charges", "method": {"name": "r²SCAN, with Bader's analysis of the density", "program": "our DFT code", "known_error": "In our tests on over 100 crystals, our DFT code's and VASP's mean charges of an element differed by 0.01 e in the median, and by about 0.3 e at most, in perchlorates, where our DFT code's match a calculation with all the electrons."}, "notes": ["A Bader charge is not an oxidation state: in a salt it's usually smaller, and in an alloy it also counts how the atoms share the space.", "Our own script averages the atoms' charges, and gives any maximum of the density on a bond between two like atoms of a non-metal or metalloid to those atoms.", "The remaining notes are on the crystal's structure and ground state.", "r²SCAN can choose the wrong magnetic order, or give one to a crystal that really has none."], "caution": "The crystal's structure or ground state is in some doubt; see the notes after the results.", "structure": {"cell": {"a": 10.572}, "sites": [["Li", "4a", 0, 0, 0], ["Ga", "4c", 0.25, 0.25, 0.25], ["Cr", "16e", 0.6295, 0.6295, 0.6295], ["Se", "16e", 0.3839, 0.3839, 0.3839], ["Se", "16e", 0.8646, 0.8646, 0.8646]], "relaxed_in": "r²SCAN", "starting_structure": "a calculated one, made by putting other elements into a structure from the Materials Project or the Crystallography Open Database and relaxing it with the learned potential PET-OMat"}, "values": {"mean_charges_e": {"Li": 0.88, "Ga": 1.09, "Cr": 1.27, "Se": -0.88}, "mean_basin_volumes_Å3": {"Li": 3.6, "Ga": 15.6, "Cr": 10.7, "Se": 29.2}}, "ground_state": {"method": "r²SCAN", "program": "our DFT code", "energy_above_hull_meV_per_atom": 0, "magnetic_order": "ferromagnetic"}, "notes_on_the_results": {"notes": ["The remaining notes are on the crystal's structure and ground state.", "The gap depends on the magnetic order: on the k-points of the final runs in r²SCAN, an order with opposed spins at +2.0 meV per Cr has a gap about 0.6 eV wider than the given order's.", "Without a U, the gap in r²SCAN of a compound with moments on an open d shell can be several times too narrow."]}, "run_times": {"this_property": ["Our DFT code, r²SCAN single point with Bader charges (14 atoms, 128 k-points, spin-polarised): 1.9 min on 4 vCPUs (Intel Xeon)."]}}